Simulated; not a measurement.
{"film": "amorphous HfAl₂O₅", "guest": "Ge", "method": "Plane-wave PAW DFT in our DFT code, at Γ, in fixed periodic cells with one added atom of the guest. Many starts were proposed by a learned potential, and r²SCAN found every structure here, with a cutoff of 330 eV, coarse grids and a held total spin. Energies are single points at those structures, with a free spin and the program's search for lower electronic states, in r²SCAN, r²SCAN+rVV10 and PBEsol at 570 eV, and in HSE06 and DD-PBE0 at 510 eV. (The cutoffs are smooth, and the program's warnings quote their upper ends, 10% higher.) Another method may prefer another site, spin or path than r²SCAN's. DD-PBE0 is PBE0 with 1/ε∞ of exact exchange, here 0.3. A full shell with a wide gap was tested for a magnetic state only in r²SCAN. There is no spin–orbit coupling, and no thermal or zero-point term. A cell's highest filled and lowest empty Kohn–Sham levels are given where they lie at the guest, shifted for its images, which can put them outside the gap.", "cells": "The film is modelled by 6 periodic cells, with no surface, which were chosen from 8 for a low energy and a wide gap. First the learned potential PET-MAD-S 1.6 quenched them from the melt at a median rate of about 70 K/ps, with springs to keep hot anions from pairing. r²SCAN, in an earlier build of our DFT code, then aged each by keeping whichever of over 100 local disturbances lowered it, and r²SCAN+rVV10 relaxed it to zero stress. This record uses 2 of them.", "check_against_measurements": "We found no measured energy of solution or charge level to check these against. Ten ions' bonds in silica, two silicate glasses and As₂Se₃ were a mean of 3.7% from those in X-ray absorption, and mostly too long, which missed our mark of 3%. The measured ions have compensating charges nearby, which these lack, and six are in a glass of another composition.", "known_errors": "Cells scatter by a median 0.14 eV, and in 10 trials another seed's first search moved the stablest energy by a mean of 0.15 eV (each about 6% of a typical one), and at worst by 0.65 eV. In cells four times as large, 9 energies at charge +1 moved by a mean of 0.02 eV (about 1%), 16 at +2 by 0.10 eV (2%), and 10 at higher charges by 0.25 eV (5%), and at worst by 0.53 eV. About a tenth of charged sites have a potential that is centred away from the guest, and can be further off. VASP's r²SCAN, at the same structures, differed from 21 energies of solution by a mean of 0.04 eV (1.5%). A search twice as hard found a site over 0.1 eV lower for 16 of 81 charges, and ended that much higher for 3. Real films have rarer and deeper sites, and other defects, than a few small cells do, and their density may differ.", "film_alone": {"atoms_in_a_cell": {"Al": 28, "Hf": 14, "O": 70}, "density_g_per_cm3": 5.83, "r²SCAN_permittivity_at_Γ_as_a_median_of_three_cells": {"static": 13.56, "optical": 3.38}, "gap_at_Γ_eV": {"r²SCAN": 4.77, "r²SCAN+rVV10": 4.72, "PBEsol": 4.12, "HSE06": 5.89, "DD-PBE0": 7.15}}, "definitions": "An energy of solution is that of moving one atom from its own crystal (diamond-type Ge, relaxed in each semilocal method on a dense mesh), or from the vacuum, to the lowest site found in a cell. Any electrons go to or from the middle of that method's gap. A real contact sets another Fermi level, and each eV higher adds the charge × 1 eV, so a negative energy needn't mean that the metal dissolves. A charge is the whole cell's, and needn't be the guest's oxidation state. Its images are corrected by Kumagai and Oba's scheme. Charges from 0 to +4 were tried. A learned potential relaxed over 100 starts in a cell, in its voids and its bonds, and at each charge r²SCAN relaxed the lowest few and some others. In cell 1 r²SCAN also started from low sites found there for Sn, Mg and Cu. In cell 2 r²SCAN also started from low sites found there for Ta, Ru and Ti. The guest replaces no atom, so a slow reaction with the film could end lower. A charge has values only if r²SCAN leaves no loose electron, hole or spin in the film in at least half of the cells, though the film's own bonds may take up or give a pair of electrons. A level under 0 or over the gap lies in a band. Two of the film's atoms count as bonded up to 0.33 Å over their covalent radii's sum, unless both are Si, Ge, B or P and they share two or more N, O or C neighbours. A bond is listed as broken or made only if their distance also changes by over 0.5 Å, and a metal's contacts with metals, Si or Ge aren't listed.", "stablest_charge_at_mid-gap": {"r²SCAN": "+2", "r²SCAN+rVV10": "+2", "PBEsol": "+2", "HSE06": "+4", "DD-PBE0": "+4"}, "its_mean_energy_of_solution_eV": {"from_its_crystal": {"r²SCAN": 0.74, "r²SCAN+rVV10": 0.5, "PBEsol": 0.4}, "from_the_free_atom": {"r²SCAN": -3.13, "r²SCAN+rVV10": -3.56, "PBEsol": -3.75, "HSE06": -3.93, "DD-PBE0": -4.38}}, "references'_moments_μB": {"the_free_atom": 2.0}, "mean_charge_levels_over_the_valence_edge_eV": {"r²SCAN": {"+4/+2": 2.35, "+2/0": 3.19}, "r²SCAN+rVV10": {"+4/+2": 2.33, "+2/0": 3.16}, "PBEsol": {"+4/+2": 1.87, "+2/0": 2.82}, "HSE06": {"+4/+2": 3.2, "+2/0": 4.05}, "DD-PBE0": {"+4/+2": 3.96, "+2/0": 4.78}}, "methods_agree_on": {"the_stablest_charge": false, "the_sign_from_its_crystal": true, "the_sign_from_the_free_atom": true}, "by_charge": {"0": {"mean_from_its_crystal_eV": {"r²SCAN": 2.35, "r²SCAN+rVV10": 2.09, "PBEsol": 1.92}, "mean_from_the_free_atom_eV": {"r²SCAN": -1.53, "r²SCAN+rVV10": -1.97, "PBEsol": -2.23, "HSE06": -1.2, "DD-PBE0": -1.18}, "r²SCAN_lowest_sites": {"cell 1": {"from_its_crystal_eV": 2.86, "film's_bonds_changed": {"broken": {"Al–O": 9, "Hf–O": 3}, "made": {"Al–O": 5, "Hf–O": 3}}, "neighbours_Å": "O 1.98, O 1.98, Hf 2.77, Hf 2.85", "guest's_Bader_charge_e": 0.19, "cell's_moment_μB": 0, "highest_filled_level": {"over_the_film's_valence_edge_eV": 2.0, "share_on_the_guest": 0.44}, "lowest_empty_level": {"over_the_film's_valence_edge_eV": 4.63, "share_on_the_guest": 0.25}, "atoms_within_3.6_Å_of_the_guest_xyz": "O -0.06 -1.58 -1.19; O -0.09 0.90 -1.76; O 0.05 1.46 2.09; Al -1.88 -1.73 -0.91; Hf 2.67 0.57 0.46; Hf -2.00 1.25 1.59; Al 0.29 -0.15 2.92; Al -1.87 1.45 -1.81; Al 1.67 -2.33 -0.96; Al 0.43 -0.72 -2.97; Al 0.68 2.67 -1.42; O -2.62 -0.26 -1.64; O 2.27 1.95 -0.89; O -1.94 -2.38 0.69; O -1.61 -0.49 2.69; O 2.96 -0.96 -0.64; O 0.44 -1.92 2.53; O -2.37 2.15 -0.27; O 0.17 3.29 0.19; O 2.22 -0.33 2.44; Al -1.27 -2.36 2.36"}, "cell 2": {"from_its_crystal_eV": 1.83, "film's_bonds_changed": {"broken": {"Al–O": 9, "Hf–O": 8}, "made": {"Al–O": 13, "Hf–O": 5}}, "neighbours_Å": "O 1.96, O 2.25, Hf 2.99", "guest's_Bader_charge_e": 0.4, "cell's_moment_μB": 0, "highest_filled_level": {"over_the_film's_valence_edge_eV": 2.7, "share_on_the_guest": 0.4}, "atoms_within_3.6_Å_of_the_guest_xyz": "O 0.20 -1.75 0.86; O -0.95 0.98 1.78; O 0.57 -1.46 -1.92; O -0.22 2.48 -0.25; Hf 1.79 -2.33 -0.41; Hf 2.65 0.43 1.31; O 1.29 -0.13 2.70; Hf -2.10 2.08 0.50; O -3.16 0.13 0.38; Al 1.41 3.05 -0.17; Al -0.50 2.74 -2.00; O 1.98 2.45 1.36; O -2.31 -1.49 -2.16; Al -0.84 -2.59 -2.29; O -2.19 2.31 -1.63"}}}, "+1": {"mean_from_its_crystal_eV": {"r²SCAN": 1.79, "r²SCAN+rVV10": 1.55, "PBEsol": 1.47}, "mean_from_the_free_atom_eV": {"r²SCAN": -2.09, "r²SCAN+rVV10": -2.51, "PBEsol": -2.68, "HSE06": -2.06, "DD-PBE0": -2.16}, "r²SCAN_lowest_sites": {"cell 1": {"from_its_crystal_eV": 2.34, "charge_correction_in_that_eV": 0.09, "film's_bonds_changed": {"broken": {"Al–O": 12, "Hf–O": 5}, "made": {"Al–O": 6, "Hf–O": 4}}, "neighbours_Å": "O 1.83, O 1.84, Hf 2.75", "guest's_Bader_charge_e": 0.74, "cell's_moment_μB": 1.0, "guest's_Hirshfeld_moment_μB": 0.41, "highest_filled_level": {"over_the_film's_valence_edge_eV": 1.71, "share_on_the_guest": 0.42}, "lowest_empty_level": {"over_the_film's_valence_edge_eV": 3.09, "share_on_the_guest": 0.41}, "atoms_within_3.6_Å_of_the_guest_xyz": "O -0.12 1.16 -1.41; O -0.12 -1.59 -0.91; O -0.08 1.53 2.15; Al -1.90 -1.77 -0.82; Hf 2.57 0.70 0.67; O 2.70 -0.79 -0.55; Al 1.59 -2.31 -0.88; Al -1.84 1.62 -1.66; O -2.58 -0.20 -1.46; Al 0.14 -0.08 2.99; Hf -2.14 1.37 1.74; Al 0.63 2.86 -1.19; O 2.23 2.18 -0.55; O -2.09 -2.30 0.81; O -1.74 -0.41 2.74; O 0.32 -1.87 2.68; O -2.43 2.26 -0.11; O 2.09 -0.24 2.58; O 0.03 3.51 0.36; O 1.98 -2.88 0.86"}, "cell 2": {"from_its_crystal_eV": 1.23, "charge_correction_in_that_eV": 0.13, "film's_bonds_changed": {"broken": {"Al–O": 10, "Hf–O": 10}, "made": {"Al–O": 14, "Hf–O": 8}}, "neighbours_Å": "O 1.85, O 1.87, O 1.92, Hf 2.63", "guest's_Bader_charge_e": 1.08, "cell's_moment_μB": 1.0, "guest's_Hirshfeld_moment_μB": 0.19, "atoms_within_3.6_Å_of_the_guest_xyz": "O 0.31 -1.82 0.04; O 1.05 0.82 -1.31; O 1.17 1.01 1.14; Hf -2.60 0.37 0.23; O -1.63 2.29 0.55; Hf -1.41 -2.45 -1.27; O -2.26 -0.32 2.16; Hf 1.86 2.54 -0.08; Hf 1.13 -0.46 -2.96; O -2.79 -1.64 0.08; O 2.64 -1.25 1.67; Al 1.08 1.48 2.84; O 0.14 -2.15 -2.63; Hf 1.33 -2.69 1.64; O -0.40 -2.19 2.65; Al -1.33 3.06 -0.96"}}}, "+2": {"mean_from_its_crystal_eV": {"r²SCAN": 0.74, "r²SCAN+rVV10": 0.5, "PBEsol": 0.4}, "mean_from_the_free_atom_eV": {"r²SCAN": -3.13, "r²SCAN+rVV10": -3.56, "PBEsol": -3.75, "HSE06": -3.42, "DD-PBE0": -3.61}, "r²SCAN_lowest_sites": {"cell 1": {"from_its_crystal_eV": 1.19, "charge_correction_in_that_eV": 0.49, "film's_bonds_changed": {"broken": {"Al–O": 11, "Hf–O": 6}, "made": {"Al–O": 4, "Hf–O": 7}}, "neighbours_Å": "O 1.86, O 1.90, O 1.91, Hf 2.95", "guest's_Bader_charge_e": 1.32, "cell's_moment_μB": 0, "atoms_within_3.6_Å_of_the_guest_xyz": "O 1.80 -0.49 -0.11; O -0.05 0.94 -1.65; O -0.24 -1.50 -1.15; O 0.16 1.51 2.16; Al 1.40 -2.27 -0.78; Al -2.04 -1.76 -0.88; Hf -1.91 1.36 1.78; Al -1.82 1.58 -1.73; Al 0.35 -0.66 -2.91; O -2.61 -0.18 -1.53; O -1.90 -2.27 0.76; O 0.47 -1.82 2.43; Al 0.39 -0.08 3.05; O -2.23 2.20 -0.13; Al 0.73 2.76 -1.34; O -1.57 -0.39 2.79; O 2.36 2.04 -0.94; O 0.25 3.36 0.28; O 1.77 -1.71 -2.50; Al -1.23 -2.26 2.41; Hf 3.51 0.50 -0.42"}, "cell 2": {"from_its_crystal_eV": 0.3, "charge_correction_in_that_eV": 0.53, "film's_bonds_changed": {"broken": {"Al–O": 10, "Hf–O": 10}, "made": {"Al–O": 14, "Hf–O": 8}}, "neighbours_Å": "O 1.83, O 1.84, O 1.85, Hf 2.73", "guest's_Bader_charge_e": 1.33, "cell's_moment_μB": 0, "highest_filled_level": {"over_the_film's_valence_edge_eV": 0.04, "share_on_the_guest": 0.32}, "atoms_within_3.6_Å_of_the_guest_xyz": "O 0.25 -1.82 0.09; O 1.05 0.96 1.16; O 1.06 0.77 -1.30; Hf -2.69 0.40 0.29; O -1.67 2.25 0.59; Hf 1.84 2.50 -0.05; O -2.28 -0.35 2.16; O -2.72 -1.61 0.05; Hf -1.47 -2.57 -1.26; Hf 1.15 -0.49 -2.97; O 0.08 -2.11 -2.52; O 2.60 -1.28 1.68; Al 1.04 1.45 2.87; Al -1.36 3.02 -0.93; Hf 1.30 -2.72 1.66; O -0.43 -2.23 2.67"}}}, "+3": {"mean_from_its_crystal_eV": {"r²SCAN": 1.9, "r²SCAN+rVV10": 1.62, "PBEsol": 1.67}, "mean_from_the_free_atom_eV": {"r²SCAN": -1.98, "r²SCAN+rVV10": -2.44, "PBEsol": -2.48, "HSE06": -2.43, "DD-PBE0": -2.7}, "r²SCAN_lowest_sites": {"cell 1": {"from_its_crystal_eV": 2.41, "charge_correction_in_that_eV": 1.11, "film's_bonds_changed": {"broken": {"Al–O": 12, "Hf–O": 2}, "made": {"Al–O": 6, "Hf–O": 4}}, "neighbours_Å": "O 1.77, O 1.90, O 1.93, O 2.39", "guest's_Bader_charge_e": 1.85, "cell's_moment_μB": 1.0, "guest's_Hirshfeld_moment_μB": 0.45, "highest_filled_level": {"over_the_film's_valence_edge_eV": 0.34, "share_on_the_guest": 0.39}, "lowest_empty_level": {"over_the_film's_valence_edge_eV": 1.75, "share_on_the_guest": 0.43}, "atoms_within_3.6_Å_of_the_guest_xyz": "O 0.96 1.47 -0.20; O -1.11 0.69 1.37; O -1.58 0.15 -1.09; O 2.17 -0.97 -0.32; O -1.50 -2.07 0.47; Al 2.69 0.85 -0.11; Al -2.47 1.38 0.18; Al -2.08 -0.97 1.88; Al -2.74 -1.37 -0.65; O 0.58 -1.64 -2.66; O -0.64 -1.17 2.94; O 0.01 1.43 -2.95; Al -0.45 0.66 3.21; Al -1.68 0.95 -2.72; Al 2.11 -1.89 -1.81; Al 1.23 2.44 -2.01; O -3.33 -0.21 0.66; O -1.86 2.78 -0.73; O 3.16 0.13 1.53; O 2.72 1.40 -1.86"}, "cell 2": {"from_its_crystal_eV": 1.39, "charge_correction_in_that_eV": 0.67, "film's_bonds_changed": {"broken": {"Al–O": 11, "Hf–O": 14}, "made": {"Al–O": 8, "Hf–O": 14}}, "neighbours_Å": "O 1.86, O 1.94, O 1.94, O 1.95, O 2.02", "guest's_Bader_charge_e": 1.95, "cell's_moment_μB": 1.0, "guest's_Hirshfeld_moment_μB": 0.4, "highest_filled_level": {"over_the_film's_valence_edge_eV": 2.31, "share_on_the_guest": 0.37}, "lowest_empty_level": {"over_the_film's_valence_edge_eV": 3.57, "share_on_the_guest": 0.26}, "atoms_within_3.6_Å_of_the_guest_xyz": "O -0.83 1.01 -1.33; O -1.77 -0.60 0.51; O -0.42 1.26 1.42; O 1.78 0.76 -0.16; O -0.07 -1.60 -1.22; Al -1.48 0.05 2.25; Al 2.32 0.21 -1.70; Hf -1.88 -2.27 -0.72; O -0.48 -1.41 2.71; Al -1.07 2.83 0.99; O 2.23 0.26 2.42; Al -0.31 1.60 -2.95; O 2.34 -1.53 -1.93; O 1.40 0.90 -2.97; Al 3.26 0.64 1.02; Hf -2.98 1.01 -1.54; O -2.77 -1.04 -2.00; O 0.14 3.58 -0.17"}}}, "+4": {"mean_from_its_crystal_eV": {"r²SCAN": 0.83, "r²SCAN+rVV10": 0.57, "PBEsol": 0.78}, "mean_from_the_free_atom_eV": {"r²SCAN": -3.05, "r²SCAN+rVV10": -3.48, "PBEsol": -3.37, "HSE06": -3.93, "DD-PBE0": -4.38}, "r²SCAN_lowest_sites": {"cell 1": {"from_its_crystal_eV": 1.23, "charge_correction_in_that_eV": 1.79, "film's_bonds_changed": {"broken": {"Al–O": 14, "Hf–O": 6}, "made": {"Al–O": 3, "Hf–O": 7}}, "neighbours_Å": "O 1.71, O 1.74, O 1.74, O 1.76", "guest's_Bader_charge_e": 2.51, "cell's_moment_μB": 0, "atoms_within_3.6_Å_of_the_guest_xyz": "O -0.42 1.05 -1.29; O -0.42 0.68 1.54; O 1.62 -0.64 -0.06; O -0.61 -1.56 -0.54; Al 1.01 -2.39 -0.67; O 1.98 1.99 -0.75; Al 0.33 2.75 -1.15; Al -2.38 -1.83 -0.69; Al -2.19 1.50 -1.57; Al -0.10 -0.37 3.09; O -2.94 -0.26 -1.36; Hf 3.23 0.47 -0.34; O 0.04 -2.08 2.61; O 1.34 -1.88 -2.42; O -0.15 3.34 0.47; O -2.66 2.08 0.04; Hf -2.52 1.18 1.93; O 1.74 -0.40 2.93; O 1.88 -2.87 0.85; O -2.48 -2.40 0.94"}, "cell 2": {"from_its_crystal_eV": 0.43, "charge_correction_in_that_eV": 1.35, "film's_bonds_changed": {"broken": {"Al–O": 11, "Hf–O": 14}, "made": {"Al–O": 8, "Hf–O": 14}}, "neighbours_Å": "O 1.77, O 1.80, O 1.81, O 1.88, O 1.89", "guest's_Bader_charge_e": 2.55, "cell's_moment_μB": 0, "atoms_within_3.6_Å_of_the_guest_xyz": "O -0.77 1.00 -1.25; O 1.77 0.34 0.06; O -1.51 -0.73 0.68; O -0.27 1.13 1.48; O 0.11 -1.61 -0.98; Al -1.29 -0.06 2.41; Al 2.42 0.04 -1.53; Hf -1.75 -2.38 -0.57; Al -0.93 2.74 1.14; O -0.25 -1.52 2.81; O 1.51 0.81 -2.75; Al -0.20 1.55 -2.85; O -2.59 -1.10 -1.84; Hf -2.93 0.98 -1.48; O 0.28 3.47 -0.02; O 2.50 -1.69 -1.77; O 2.37 0.14 2.60; O -2.63 2.31 0.52"}}}}, "doubts": ["Some of these results are doubtful; see the notes after them."], "notes_on_the_results": {"doubts": ["At charge 0 in cell 1, the film ends 1.19 eV lower in r²SCAN once the guest is taken out again, and that gain isn't counted.", "At charge +1 in cell 1, the film ends 0.95 eV lower in r²SCAN once the guest is taken out again, and that gain isn't counted.", "At charge +2 in cell 1, the film ends 0.92 eV lower in r²SCAN once the guest is taken out again, and that gain isn't counted.", "At charge +3 in cell 1, the film ends 1.15 eV lower in r²SCAN once the guest is taken out again, and that gain isn't counted."]}, "run_times": ["the guest's starting places, by geometry alone, 2 runs: 7 to 8 s each on 4 vCPUs (AMD EPYC 9755).", "relaxations with a learned potential, and not DFT, 20 runs (113 atoms): 7 to 19 s each on one shared H100.", "relaxations at each charge, in r²SCAN at the searches' cutoff, in our DFT code, 2 runs (113 atoms): 118 s each on one H100.", "relaxations at each charge, in r²SCAN at the searches' cutoff, in our DFT code, 12 runs (113 atoms): 270 to 1,060 s each on 4 vCPUs (AMD EPYC 9755).", "relaxations of the film with the guest taken out, in r²SCAN at the searches' cutoff, in our DFT code, 10 runs (112 atoms): 77 to 1,082 s each on 4 vCPUs (AMD EPYC 9755).", "single points in r²SCAN, with the search for lower states, in our DFT code, 10 runs (112 atoms): 83 to 553 s each on 8 vCPUs (AMD EPYC 9755).", "single points in r²SCAN, then r²SCAN+rVV10, then PBEsol, with the search for lower states, in our DFT code, 12 runs (112 to 113 atoms): 82 to 459 s each on 8 vCPUs (AMD EPYC, AMD EPYC 9755).", "single points in HSE06, then DD-PBE0, with the search for lower states, in our DFT code, 2 runs (112 atoms): 20 to 22 s each on one H200.", "single points in HSE06, then DD-PBE0, with the search for lower states, in our DFT code, 10 runs (113 atoms): 17 to 44 s each on one H100.", "the free atom in r²SCAN, in our DFT code (1 atoms): 193 s on 8 vCPUs (AMD EPYC).", "the free atom in r²SCAN+rVV10, in our DFT code (1 atoms): 156 s on 8 vCPUs (AMD EPYC).", "the free atom in PBEsol, in our DFT code (1 atoms): 48 s on 8 vCPUs (AMD EPYC).", "the free atom in HSE06, in our DFT code (1 atoms): 116 s on 8 vCPUs (AMD EPYC).", "the free atom in DD-PBE0, in our DFT code (1 atoms): 107 s on 8 vCPUs (AMD EPYC).", "the guest's own crystal, relaxed in r²SCAN, in our DFT code (2 atoms): 9 s on 8 vCPUs (AMD EPYC).", "the guest's own crystal, relaxed in r²SCAN+rVV10, in our DFT code (2 atoms): 16 s on 8 vCPUs (AMD EPYC).", "the guest's own crystal, relaxed in PBEsol, in our DFT code (2 atoms): 8 s on 8 vCPUs (AMD EPYC)."]}